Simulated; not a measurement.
{"formula": "Ag5ZnGa2", "space_group": "Immm", "property": "Bader charges", "method": {"name": "r²SCAN, with Bader's analysis of the density", "program": "our DFT code", "known_error": "In our tests on over 100 crystals, our DFT code's and VASP's mean charges of an element differed by 0.01 e in the median, and by about 0.3 e at most, in perchlorates, where our DFT code's match a calculation with all the electrons."}, "notes": ["Sites are numbered by element in the order of the structure's list, and are given only where an element's atoms differ by 0.05 e or more.", "A Bader charge is not an oxidation state: in a salt it's usually smaller, and in an alloy it also counts how the atoms share the space.", "Our own script averages the atoms' charges, and gives any maximum of the density on a bond between two like atoms of a non-metal or metalloid to those atoms.", "Electrons between the atoms, as in an electride, count as an atom's unless the density has a maximum there."], "values": {"mean_charges_e": {"Ag": -0.15, "Zn": 0.31, "Ga": 0.23}, "charges_of_unlike_sites_e": {"Ag1": -0.03, "Ag2": -0.18}, "mean_basin_volumes_Å3": {"Ag": 18.4, "Zn": 13.2, "Ga": 16.1}}, "structure": {"cell": {"a": 2.999, "b": 7.168, "c": 12.794}, "sites": [["Ag", "2a", 0, 0, 0], ["Ag", "8l", 0, 0.2187, 0.3771], ["Zn", "2d", 0.5, 0, 0.5], ["Ga", "4i", 0, 0, 0.2111]], "relaxed_in": "r²SCAN", "starting_structure": "a calculated one from the Alexandria database"}, "ground_state": {"method": "r²SCAN", "program": "our DFT code", "energy_above_hull_meV_per_atom": 84, "magnetic_order": "none"}, "run_times": {"this_property": ["Our DFT code, r²SCAN single point with Bader charges (8 atoms, 640 k-points): 76 s on 4 vCPUs (Intel Xeon)."]}}